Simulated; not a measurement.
{"formula": "PdAl", "space_group": "Pm-3m", "property": "cell", "units": {"volume": "Å³ per atom", "a": "Å"}, "notes": ["A calculated cell leaves out zero-point and thermal expansion, unless its method names them.", "The starting structure is a calculated one from the Materials Project, with 2 atoms in the primitive cell.", "A method without structure_from relaxed the crystal itself. Its time sums all of its runs on this crystal, with any search of magnetic orders. A method with structure_from starts from that ground state, whose runs its time leaves out, and so does one with relaxed_again_from, which then relaxes the crystal by its own method. Runs on elements and free atoms, which many crystals share, are mostly left out too. Machines differ, so like runs' times can differ severalfold. K-points are counted before symmetry."], "calculated": {"learned potentials": [{"method": "MACE-MPA-0 (a learned potential that was trained on PBE), at its own relaxed structure and not DFT's", "program": "UPET 0.3.1; MACE 0.3.16; ASE 3.30", "calculation": "a look by learned potentials", "values": {"volume": 14.35}, "vCPU_hours": 0.42, "longest_run": "The learned potentials MACE-MPA-0, PET-MAD, PET-OMat and PET-OMATPES, relaxation in each (5 atoms): 41 s on 4 vCPUs (AMD EPYC)", "time_is_shared_with": ["PET-MAD", "PET-OMATPES", "PET-OMat"]}, {"method": "PET-MAD (a learned potential that was trained on r²SCAN), at its own relaxed structure and not DFT's", "program": "UPET 0.3.1; MACE 0.3.16; ASE 3.30", "calculation": "a look by learned potentials", "values": {"volume": 14.21}, "vCPU_hours": 0.42, "longest_run": "The learned potentials MACE-MPA-0, PET-MAD, PET-OMat and PET-OMATPES, relaxation in each (5 atoms): 41 s on 4 vCPUs (AMD EPYC)", "time_is_shared_with": ["PET-OMATPES", "PET-OMat", "MACE-MPA-0"]}, {"method": "PET-OMat (a learned potential that was trained on PBE), at its own relaxed structure and not DFT's", "program": "UPET 0.3.1; MACE 0.3.16; ASE 3.30", "calculation": "a look by learned potentials", "values": {"volume": 14.56}, "vCPU_hours": 0.42, "longest_run": "The learned potentials MACE-MPA-0, PET-MAD, PET-OMat and PET-OMATPES, relaxation in each (5 atoms): 41 s on 4 vCPUs (AMD EPYC)", "time_is_shared_with": ["PET-MAD", "PET-OMATPES", "MACE-MPA-0"]}, {"method": "PET-OMATPES (a learned potential that was trained on r²SCAN), at its own relaxed structure and not DFT's", "program": "UPET 0.3.1; MACE 0.3.16; ASE 3.30", "calculation": "a look by learned potentials", "values": {"volume": 14.21}, "vCPU_hours": 0.42, "longest_run": "The learned potentials MACE-MPA-0, PET-MAD, PET-OMat and PET-OMATPES, relaxation in each (5 atoms): 41 s on 4 vCPUs (AMD EPYC)", "time_is_shared_with": ["PET-MAD", "PET-OMat", "MACE-MPA-0"]}], "the local density approximation": [{"method": "LDA", "program": "our DFT code", "values": {"volume": 13.72, "a": 3.016}, "vCPU_hours": 0.05, "longest_run": "Our DFT code, LDA relaxation (2 atoms, 8,788 k-points, 2 steps): 10 s on 4 vCPUs (Intel Xeon)"}], "GGAs": [{"method": "AM05", "program": "VASP 6.6.1", "values": {"volume": 14.05, "a": 3.04}}, {"method": "BLYP", "program": "our DFT code", "values": {"volume": 15.15, "a": 3.118}, "vCPU_hours": 0.056, "longest_run": "Our DFT code, BLYP relaxation (2 atoms, 6,750 k-points, 4 steps): 11 s on 4 vCPUs (Intel Xeon)"}, {"method": "PBE", "program": "VASP 6.6.1", "values": {"volume": 14.55, "a": 3.076}}, {"method": "PBE", "program": "our DFT code", "values": {"volume": 14.56, "a": 3.076}, "vCPU_hours": 0.044, "longest_run": "Our DFT code, PBE relaxation (2 atoms, 3,456 k-points, 5 steps): 9 s on 4 vCPUs (Intel Xeon)"}, {"method": "PBEsol", "program": "our DFT code", "values": {"volume": 14.08, "a": 3.042}, "vCPU_hours": 0.046, "longest_run": "Our DFT code, PBEsol relaxation (2 atoms, 3,456 k-points, 5 steps): 9 s on 4 vCPUs (Intel Xeon)"}, {"method": "PBEsol", "program": "VASP 6.6.1", "values": {"volume": 14.08, "a": 3.043}}, {"method": "revPBE", "program": "our DFT code", "values": {"volume": 14.79, "a": 3.092}, "vCPU_hours": 0.05, "longest_run": "Our DFT code, revPBE relaxation (2 atoms, 6,750 k-points, 4 steps): 11 s on 4 vCPUs (Intel Xeon)"}, {"method": "RPBE", "program": "our DFT code", "values": {"volume": 14.87, "a": 3.098}, "vCPU_hours": 0.038, "longest_run": "Our DFT code, RPBE relaxation (2 atoms, 3,456 k-points, 4 steps): 7 s on 4 vCPUs (Intel Xeon)"}], "GGAs with dispersion forces": [{"method": "BEEF-vdW", "program": "VASP 6.6.1", "values": {"volume": 14.73, "a": 3.088}}, {"method": "optB86b-vdW", "program": "VASP 6.6.1", "values": {"volume": 14.31, "a": 3.059}}, {"method": "optB88-vdW", "program": "VASP 6.6.1", "values": {"volume": 14.51, "a": 3.073}}, {"method": "PBE+D3", "program": "our DFT code", "values": {"volume": 14.01, "a": 3.037}, "vCPU_hours": 0.044, "longest_run": "Our DFT code, PBE+D3 relaxation (2 atoms, 3,456 k-points, 5 steps): 8 s on 4 vCPUs (Intel Xeon)"}, {"method": "rev-vdW-DF2", "program": "VASP 6.6.1", "values": {"volume": 14.34, "a": 3.061}}, {"method": "revPBE+D3", "program": "our DFT code", "values": {"volume": 13.73, "a": 3.017}, "vCPU_hours": 0.046, "longest_run": "Our DFT code, revPBE+D3 relaxation (2 atoms, 3,456 k-points, 5 steps): 9 s on 4 vCPUs (Intel Xeon)"}, {"method": "rVV10", "program": "VASP 6.6.1", "values": {"volume": 14.78, "a": 3.092}}, {"method": "vdW-DF-cx", "program": "VASP 6.6.1", "values": {"volume": 14.18, "a": 3.05}}, {"method": "vdW-DF2", "program": "VASP 6.6.1", "values": {"volume": 15.49, "a": 3.14}}, {"method": "vdW-DF3-opt2", "program": "VASP 6.6.1", "values": {"volume": 14.29, "a": 3.058}}], "meta-GGAs": [{"method": "LAK", "program": "VASP 6.6.1", "values": {"volume": 14.72, "a": 3.088}}, {"method": "MS2", "program": "VASP 6.6.1", "values": {"volume": 14.12, "a": 3.045}}, {"method": "OFR2", "program": "VASP 6.6.1", "values": {"volume": 14.07, "a": 3.042}}, {"method": "revTPSS", "program": "VASP 6.6.1", "values": {"volume": 14.12, "a": 3.045}}, {"method": "r²SCAN", "program": "our DFT code", "values": {"volume": 14.21, "a": 3.052}, "vCPU_hours": 0.038, "longest_run": "Our DFT code, r²SCAN relaxation (2 atoms, 8,788 k-points, 5 steps): 9 s on 4 vCPUs (Intel Xeon Platinum 8375C)"}, {"method": "r²SCAN", "program": "VASP 6.6.1", "values": {"volume": 14.19, "a": 3.05}}, {"method": "r²SCAN", "program": "ABINIT 10.8.3", "values": {"volume": 14.31, "a": 3.059}}, {"method": "r²SCAN+D3", "program": "our DFT code", "values": {"volume": 13.97, "a": 3.035}, "vCPU_hours": 0.052, "longest_run": "Our DFT code, r²SCAN+D3 relaxation (2 atoms, 3,456 k-points, 6 steps): 10 s on 4 vCPUs (Intel Xeon)"}, {"method": "r²SCAN+D4", "program": "our DFT code", "values": {"volume": 14.08, "a": 3.042}, "vCPU_hours": 0.044, "longest_run": "Our DFT code, r²SCAN+D4 relaxation (2 atoms, 3,456 k-points, 5 steps): 8 s on 4 vCPUs (Intel Xeon)"}, {"method": "r²SCAN+rVV10", "program": "our DFT code", "values": {"volume": 14.1, "a": 3.044}, "vCPU_hours": 0.059, "longest_run": "Our DFT code, r²SCAN+rVV10 relaxation (2 atoms, 8,788 k-points, 4 steps): 12 s on 4 vCPUs (Intel Xeon)"}, {"method": "r²SCAN-L", "program": "VASP 6.6.1", "values": {"volume": 14.35, "a": 3.062}}, {"method": "SCAN", "program": "VASP 6.6.1", "values": {"volume": 13.92, "a": 3.031}}], "hybrid functionals": [{"method": "B3LYP", "program": "our DFT code", "values": {"volume": 14.73, "a": 3.089}, "vCPU_hours": 1.4, "longest_run": "Our DFT code, B3LYP relaxation (2 atoms, 1,458 k-points, 4 steps): 2.5 min on 16 vCPUs (Intel Xeon)"}, {"method": "HSE06", "program": "our DFT code", "values": {"volume": 14.22, "a": 3.052}, "vCPU_hours": 1.6, "longest_run": "Our DFT code, HSE06 relaxation (2 atoms, 1,458 k-points, 3 steps): 2.4 min on 16 vCPUs (AMD EPYC)"}, {"method": "HSE06", "program": "VASP 6.6.1", "values": {"volume": 14.22, "a": 3.053}}, {"method": "HSE06+D3", "program": "our DFT code", "values": {"volume": 13.56, "a": 3.005}, "vCPU_hours": 1.6, "longest_run": "Our DFT code, HSE06+D3 relaxation (2 atoms, 1,458 k-points, 5 steps): 3.1 min on 16 vCPUs (Intel Xeon)"}, {"method": "HSEsol", "program": "our DFT code", "values": {"volume": 13.92, "a": 3.031}, "vCPU_hours": 1.2, "longest_run": "Our DFT code, HSEsol relaxation (2 atoms, 1,458 k-points, 4 steps): 2.0 min on 16 vCPUs (Intel Xeon)"}, {"method": "PBE0", "program": "our DFT code", "values": {"volume": 14.21, "a": 3.052}, "vCPU_hours": 0.68, "longest_run": "Our DFT code, PBE0 single point (2 atoms, 1,458 k-points, spin-polarised): 46 s on 16 vCPUs (AMD EPYC)"}, {"method": "r²SCAN0", "program": "our DFT code", "values": {"volume": 13.99, "a": 3.036}, "vCPU_hours": 2.4, "longest_run": "Our DFT code, r²SCAN0 relaxation (2 atoms, 1,458 k-points, 4 steps): 2.6 min on 16 vCPUs (AMD EPYC)"}, {"method": "r²SCANh", "program": "our DFT code", "values": {"volume": 14.11, "a": 3.045}, "vCPU_hours": 1.3, "longest_run": "Our DFT code, r²SCANh single point (2 atoms, 1,458 k-points, spin-polarised): 95 s on 16 vCPUs (Intel Xeon)"}]}}